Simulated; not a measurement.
{"formula": "Cs2YbFe(CN)6", "space_group": "Fm-3m", "property": "band gap", "method": {"name": "HSE06, without phonons or spin–orbit coupling, but for the values that name the coupling", "program": "dft", "known_error": "In our tests on two compounds of divalent ytterbium, HSE06's gap without spin–orbit coupling was 0.3 and 0.85 eV narrower than the measured one."}, "notes": ["If this gap lies between the filled and the empty d levels of Fe, HSE06 may overstate it, since in pyrite it sets such levels over 1 eV farther apart than GW does (Zhang and Jiang, 2021, Front. Chem. 9, 747972).", "The change that spin–orbit coupling makes to the gap is from HSE06 made self-consistent with it.", "HSE06 puts ytterbium's filled 4f levels too high, so a gap that starts from them is too narrow, and far too narrow with the coupling.", "The remaining notes are on the crystal's structure and ground state.", "r²SCAN binds trivalent Yb too weakly, by about 0.6 eV for each Yb atom beyond its usual error, and divalent YbCl₂ by 0.4, in our tests against measurement.", "r²SCAN puts ytterbium's filled 4f states too high, so the real gap may be much wider than r²SCAN's."], "structure": {"cell": {"a": 10.825}, "sites": [["Cs", "8c", 0.25, 0.25, 0.25], ["Yb", "4a", 0, 0, 0], ["Fe", "4b", 0.5, 0.5, 0.5], ["C", "24e", 0.327, 0, 0], ["N", "24e", 0.2188, 0, 0]], "relaxed_in": "r²SCAN", "starting_structure": "a calculated one from the Open Quantum Materials Database"}, "values": {"band_gap_eV": 2.57, "gap_type": "indirect, but nearly direct", "valence_top_at": "X", "conduction_bottom_at": "Γ", "least_direct_gap_eV": 2.6, "least_direct_gap_at": "Γ", "band_gap_with_spin_orbit_eV": 1.97, "least_direct_gap_with_spin_orbit_eV": 2.0}, "ground_state": {"method": "r²SCAN", "program": "dft", "energy_above_hull_meV_per_atom": 0, "band_gap_eV": 0.97, "band_gap_with_spin_orbit_eV": 0.55, "magnetic_order": "none"}, "run_times": {"this_property": ["HSE06 single point (16 atoms, 4×4×4 k-mesh): 38 s on 16 vCPUs (Intel Xeon).", "HSE06 single point with band energies (16 atoms, 16 k-points, bands at 1 k-point): 30 s on 16 vCPUs (Intel Xeon).", "HSE06+SOC single point with band energies (16 atoms, 16 k-points, bands at 1 k-point): 3.9 min on 16 vCPUs (Intel Xeon).", "Together these used 80 vCPU-minutes."]}}